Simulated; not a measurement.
{"formula": "NaPTeO5", "space_group": "P-1", "property": "Seebeck coefficient against doping and temperature", "of": {"carriers": "electrons"}, "method": {"name": "Boltzmann equation at a constant relaxation time, on r²SCAN's bands with spin–orbit coupling", "program": "The DFT code and BoltzTraP2 26.3.1", "known_error": "In our only tests with gaps over 1 eV in r²SCAN, on three oxides and TiCoSb, whose gaps reach 2.2 eV, it fell short of all 14 measured coefficients, typically by a third."}, "notes": ["BoltzTraP2 interpolated the bands from 319 k-points that symmetry leaves distinct, and misses further points near the edges by about 1 meV.", "Each mass is that of one parabolic band with as many electrons and the same conductivity or Seebeck coefficient.", "The values without an axis are for grains of all orientations side by side. In so low a symmetry the axes are the conductivity's principal ones, which are found anew at each doping and temperature.", "While one sign of carrier conducts, the coefficient depends on how the relaxation time changes with energy, and not on its length. The second set of values has scattering in proportion to the density of states, which in doped crystals missed measurements by more, nearly always falling short, and sometimes had the wrong sign.", "The highest power factor is sought among the dopings of 10¹⁷ to 10²¹ per cm³ that give the coefficient the carriers' own sign, and leave the Fermi level within 0.5 eV of the gap.", "Doping only moves the Fermi level in the static crystal's bands, which is crude at 10²¹ per cm³. Phonon drag and polarons are left out, and whether the crystal can be so doped or so heated isn't calculated.", "The remaining notes are on the crystal's structure and ground state.", "The gap in r²SCAN is typically 20 to 30% too narrow, by our tests."], "values": {"net_doping_per_cm3": [1e+18, 1e+19, 1e+20, 1e+21], "seebeck_coefficient_microvolt_per_K": {"300 K": [-604, -407, -216, -66], "600 K": [-691, -493, -297, -115], "900 K": [-733, -534, -337, -144]}, "seebeck_coefficient_with_scattering_by_density_of_states_microvolt_per_K": {"300 K": [-542, -345, -159, -23], "600 K": [-632, -434, -239, -65], "900 K": [-684, -486, -289, -104]}, "seebeck_coefficient_by_axis_microvolt_per_K": {"best conducting": {"300 K": [-610, -412, -222, -74], "600 K": [-697, -499, -303, -119], "900 K": [-735, -537, -339, -143]}, "second": {"300 K": [-603, -406, -215, -55], "600 K": [-683, -485, -289, -105], "900 K": [-726, -528, -330, -138]}, "third": {"300 K": [-592, -394, -203, -64], "600 K": [-686, -488, -293, -124], "900 K": [-740, -542, -345, -159]}}, "conductivity_over_relaxation_time_1e18_per_ohm_m_s": {"300 K": [0.018, 0.17, 1.7, 13], "600 K": [0.013, 0.13, 1.3, 10], "900 K": [0.01, 0.1, 0.99, 8.2]}, "conductivity_over_relaxation_time_by_axis_1e18_per_ohm_m_s": {"best conducting": {"300 K": [0.025, 0.25, 2.5, 20], "600 K": [0.02, 0.2, 2.0, 16], "900 K": [0.016, 0.16, 1.6, 13]}, "second": {"300 K": [0.018, 0.18, 1.7, 12], "600 K": [0.013, 0.13, 1.3, 9.5], "900 K": [0.0096, 0.096, 0.94, 7.5]}, "third": {"300 K": [0.0092, 0.091, 0.85, 5.3], "600 K": [0.0064, 0.063, 0.61, 4.7], "900 K": [0.0049, 0.049, 0.48, 4.0]}}, "fermi_level_above_the_conduction_band_bottom_eV": {"300 K": [-0.12, -0.06, 0.01, 0.12], "600 K": [-0.3, -0.18, -0.06, 0.1], "900 K": [-0.5, -0.33, -0.15, 0.06]}, "conductivity_mass_in_electron_masses": {"300 K": [1.6, 1.6, 1.7, 2.3], "600 K": [2.1, 2.1, 2.2, 2.8], "900 K": [2.8, 2.8, 2.8, 3.4]}, "seebeck_mass_in_electron_masses": {"300 K": [2.4, 2.4, 2.4, 2.3], "600 K": [2.3, 2.3, 2.3, 2.1], "900 K": [2.1, 2.1, 2.1, 1.9]}, "highest_power_factor_over_relaxation_time_1e10_W_per_m_K2_s": {"300 K": 8.8, "600 K": 16, "900 K": 19}, "doping_at_that_power_factor_per_cm3": {"300 K": 2e+20, "600 K": 4e+20, "900 K": 6e+20}, "seebeck_coefficient_at_that_power_factor_microvolt_per_K": {"300 K": -151, "600 K": -175, "900 K": -188}, "gap_of_these_bands_eV": 4.23}, "structure": {"cell": {"a": 5.637, "b": 6.529, "c": 6.834, "alpha": 103.14, "beta": 106.66, "gamma": 109.38}, "sites": [["Na", "2i", 0.1738, 0.3567, 0.1219], ["P", "2i", 0.1777, 0.3633, 0.6748], ["Te", "2i", 0.3804, 0.9443, 0.7448], ["O", "2i", 0.0396, 0.6419, 0.2397], ["O", "2i", 0.0508, 0.2121, 0.4253], ["O", "2i", 0.2612, 0.9326, 0.9795], ["O", "2i", 0.3739, 0.6099, 0.7012], ["O", "2i", 0.3769, 0.2755, 0.8015]], "relaxed_in": "r²SCAN", "starting_structure": "a calculated one from the Open Quantum Materials Database"}, "ground_state": {"method": "r²SCAN", "program": "dft", "energy_above_hull_meV_per_atom": 0, "magnetic_order": "none"}, "notes_on_the_results": {"notes": ["The bands have a gap of 4.23 eV, against a gap of 4.28 eV without spin–orbit coupling.", "Within 0.3 eV of their bottom, the conduction bands have minima at a point near k = (0.42, −0.33, 0.22) (2 valleys). Here k is in the reciprocal axes of the conventional cell. Valleys with a barrier of under 15 meV between them count as one."]}, "run_times": {"this_property": ["r²SCAN+SOC single point with band energies, 2 runs (16 atoms, 48 k-points): 35 s (bands at 106 k-points) and 62 s (bands at 253 k-points) on 16 vCPUs (AMD EPYC).", "BoltzTraP2, band interpolation and Boltzmann transport (16 atoms, 9 bands, 319 irreducible k-points): 6 s on 4 vCPUs (AMD EPYC).", "BoltzTraP2, band interpolation and search for valleys (16 atoms, 9 bands, 319 irreducible k-points): 3 s on 4 vCPUs (AMD EPYC).", "Together these used 26 vCPU-minutes."]}}